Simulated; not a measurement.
{"formula": "SrPtAuIn2", "space_group": "P4/nmm", "property": "optical response and colour of a metal", "method": {"name": "r²SCAN", "program": "dft", "known_error": "In our tests on 21 metals, its reflectance near 633 nm missed the measured one by 4 percentage points in the median, but by 19 to 28 in copper, TiN and AuAl₂, and in an earlier test by 38 in VN."}, "notes": ["The spectrum is that of independent particles, without local fields or spin–orbit coupling. The free electrons' damping isn't calculated, but taken as 0.1 eV. The transitions between bands are smeared by 0.1 eV, and their lifetimes, which would smooth peaks and dips, are left out.", "A reflectance is a flat surface's at normal incidence, and the colour is that of its mirror reflection in daylight. They and ε are means over polarisations. The film is free-standing and has that mean ε, and the sunlight is AM1.5G. The sphere is far smaller than the wavelength, and a value for a range is a mean over photon energy.", "r²SCAN puts the filled d bands of Au too high, so any transitions from them begin too low, in a true metal by some tenths of an eV.", "The lowest plasmon is taken as the first energy at which ε₁ rises through zero with an ε₂ under 2, or under 5 if that zero is sharp. The strongest peak of energy loss can lie far higher. Over 8 eV ε₁ often grazes zero, so the plasmon can be many eV wide, and another zero could have counted. Its energy hasn't been tested against measurement."], "structure": {"origin_choice": 2, "cell": {"a": 4.781, "c": 10.627}, "sites": [["Sr", "2c", 0.25, 0.25, 0.2446], ["Pt", "2c", 0.25, 0.25, 0.6227], ["Au", "2a", 0.75, 0.25, 0], ["In", "2b", 0.75, 0.25, 0.5], ["In", "2c", 0.25, 0.25, 0.8691]], "relaxed_in": "r²SCAN", "starting_structure": "a calculated one from the Open Quantum Materials Database"}, "values": {"unscreened_plasma_energy_of_free_electrons_eV": 4.79, "least_unscreened_plasma_energy_over_polarisations_eV": 3.91, "polarisation_of_plasmon_and_onset": "across c", "lowest_plasmon_eV": 10.61, "interband_onset_eV": null, "reflectance_percent": {"450 nm": 60, "550 nm": 71, "633 nm": 69, "650 nm": 69}, "permittivity_at_633_nm": {"ε1": -12, "ε2": 16}, "interband_ε2": {"0.5 eV": 75, "0.75 eV": 48, "1 eV": 35, "1.25 eV": 27, "1.5 eV": 27, "2 eV": 15, "3 eV": 5.7, "5 eV": 5.1}, "plasmonic_quality_−ε1/ε2_at_633_nm": 0.75, "colour_CIELAB": {"L*": 87, "a*": -5, "b*": 8, "C*": 9}, "sunlight_absorbed_by_an_opaque_piece_percent": 30, "daylight_through_a_10_nm_film_percent": 31, "width_of_hyperbolic_range_eV": 0.0, "absorption_of_a_small_sphere_in_water_um2_per_um3": {"400 to 700 nm": 29, "700 to 1350 nm": 4.4}, "mean_interband_ε2_from_800_to_2500_nm": 39}, "ground_state": {"method": "r²SCAN", "program": "dft", "energy_above_hull_meV_per_atom": 21, "magnetic_order": "none"}, "notes_on_the_results": {"notes": ["The free electrons' plasma energy is 4.79 eV (5.2 across c and 3.9 along c). The plasmon is given for light polarised across c, where the crystal conducts best. With the transitions between bands, the lowest plasmon lies at 10.61 eV, where that polarisation's ε₁ rises through zero and ε₂, with the free electrons' part, is 1.2.", "Up to 8 eV, the mean ε₂ of the transitions between bands has a local peak of 5.5 at 4.7 eV. For light polarised across c, the ε₂ of the transitions between bands is already over 1 at 0.3 eV, the lowest energy that is looked at, so no onset is given. A clear window, in which it stays under 1 just above the plasmon, is looked for only where the plasmon lies under 5 eV.", "At 633 nm, depending on the polarisation, it reflects 66% across c and 75% along c, a contrast of 10 points by the unrounded values.", "Between 0.5 and 5 eV, a small sphere of it in water absorbs with its most prominent peak at 3.62 eV, where its cross-section for each volume is 77 μm² per μm³ and ε is −2.0 + 3.3i. The sphere's plasmon needs ε₁ near −3.5 and a small ε₂.", "From 3.91 eV to 5.52 eV, ε₁ is negative for one polarisation and positive for another, and that is the widest of several such stretches. But to count as hyperbolic it has to be larger in size than ε₂ in both, and no such range is 0.05 eV wide. Within that stretch it comes nearest at 4.74 eV, where ε is −0.78 + 5.4i across c and 0.86 + 5.8i along c."]}, "run_times": {"this_property": ["r²SCAN single point with independent-particle optics (10 atoms, 256 k-points, 128-point k-mesh for the optics, 166 bands, k·p interpolation between the k-points): 2.1 min on 4 vCPUs (AMD EPYC)."]}}